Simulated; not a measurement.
{"step": "Rh(cyclo[C(CHCH3)CHCHCHCH])(cod)* → Rh(cod)* + cyclo[C(CHCH3)CHCHCHCH]*", "abbreviations": {"cod": "1,5-cyclooctadiene, C8H12"}, "face": "Rh(111)", "about": "Part of a network of reactions for the thermal atomic layer deposition of Rh on itself. The slab was cut from the crystal at rev-vdW-DF2's lattice (a = 3.811 Å), and is 6.6 Å thick, with its lowest 50% of atoms held. In rev-vdW-DF2's tests of this slab with Cl, CO and an adatom, a finer k-mesh than the energies' moved an energy of adsorption by up to 0.01 eV (0.6%), a wider cell (where the site was the same) by 0.04 eV (2.1%), and more held layers by 0.06 eV (3.0%), where the percentages are of those energies' mean size. The clean slab has no moment in rev-vdW-DF2, but r²SCAN+rVV10 has a magnetic state that is 3 meV an atom lower, which isn't used.", "method": "Plane-wave PAW DFT in our DFT code. rev-vdW-DF2 made the structures and vibrations, from starts that learned potentials proposed, and r²SCAN+rVV10, optB88-vdW and RPBE are single points on those structures. optB88-vdW is close kin to rev-vdW-DF2, so their agreement shows little, and RPBE has no dispersion, so it binds large fragments too weakly. A star marks what is adsorbed. Each fragment is alone in its cell on a clean face, where a film that grows is crowded and rough. Energies are electronic, with no zero-point energy unless they say so. The slab is Rh100, with its lowest 50 atoms held, in a cell of 1.57 nm² by 25 Å, with a dipole correction. Its k-mesh is 2×2 shifted for structures and 3×3 for energies, which are extrapolated from a Gaussian smearing of 0.2 eV. Each energy had a search for lower electronic states. rev-vdW-DF2's also tested for a magnet, and the other methods have spin only where it found one. Wavenumbers are with the slab held still, so by the reduced mass the stretch of a bond to one of its atoms is too low, by up to about half where that atom is much the lighter. Reactants and products are each at their lowest found, and apart, from runs that aren't among those timed here. Atoms count as bonded within 1.22 times the sum of their covalent radii plus 0.1 Å, and hollows of different stacking aren't told apart.", "search": "The learned potential PET-MAD began 32 scans, and refined the lowest, which it also tried at 24 other places. Another learned potential climbed from 32 copies of the lowest tops. DFT tried 3 of the lowest paths, and a lower one may exist. Moves between sites and conformers are taken to be faster than the step. One calculator jumped between all these structures, which is the likely cause of any warning on its trajectory's energy.", "known_errors": ["Against 15 barriers of small molecules on Ru, Rh, Ir and NiAl, derived from measurements (three are those of functionals that match molecular beams, one of them RPBE), the mean absolute error was 0.41 eV (46% of the mean size) in rev-vdW-DF2, 0.50 (55%) in r²SCAN+rVV10, 0.35 (39%) in optB88-vdW and 0.16 (18%) in RPBE. On average rev-vdW-DF2 put the 7 from the gas 0.56 eV (77%) too low, the 5 splittings on the surface 0.29 eV (31%) too low and the 3 recombinations 0.28 eV (22%) too high. In rev-vdW-DF2, 29 differences between them of over 0.2 eV (0.87 on average) were 58% off, and 86% had the right sign. So rev-vdW-DF2 missed our pass mark (0.2 eV and 25%, with differences under 50% off and 85% right in sign). RPBE met it. Trends between faces are barely tested. No measured case had a halogen, a precursor or a large ligand, or was on Mo or a silicide.", "In all 26 whole reactions that were checked against tabulated enthalpies (of metal halides, carbonyls and RuO₄), all four methods put the way from the gaseous precursor to the film too far uphill, by a mean 1.6 to 1.9 eV a molecule (47% to 57% of the mean size). Their spread doesn't show this error, and how it's shared among the steps is unknown.", "A random 162 steps were searched again on PET-MAD alone, about three times as hard and from another seed. In rev-vdW-DF2 its top was over 0.1 eV lower (about 14% of a typical barrier) in 24, and that much higher in 11. Only 10 of the lower ones were converged saddles that lead to the products, and those were at most 0.5 eV lower.", "As a test of the program alone, VASP made r²SCAN+rVV10 single points on the same structures for 1099 steps of smaller fragments without spin. Its barriers differed from our DFT code's by a mean 0.004 eV (0.6% of their mean size), and by at most 0.03."], "outcome": "The top is a saddle that was converged on DFT's forces, with a negative curvature along its mode. DFT relaxations from its two sides gave the structures before and after it. Those could stop at 0.05 eV/Å, so either may be a shelf and no true minimum.", "top_above_the_reactants_eV": {"rev-vdW-DF2": 0.05, "r²SCAN+rVV10": 0.04, "optB88-vdW": 0.05, "RPBE": 0.03, "range": "0.02 eV, of values near zero (0.01 eV without RPBE)"}, "reaction_energy_eV": {"rev-vdW-DF2": -0.7, "r²SCAN+rVV10": -0.78, "optB88-vdW": -0.7, "RPBE": -1.11, "range": "0.41 eV, 50% of their mean size (0.08 eV without RPBE)", "signs": "agree"}, "rates": {"about": "By transition-state theory, at kT/h over the highest in free energy of the top and the two sides, with no tunnelling, diffusion or count of equivalent paths. Where two fragments meet, a constant is per site, and is to be multiplied by both coverages. The adsorbate's atoms vibrate harmonically on a rigid slab, with imaginary modes and those under 50 cm⁻¹ raised to that, which understates the entropy of what is loosely bound.", "°C": [200, 300, 400], "forward": {"rev-vdW-DF2_zero_point_change_to_the_top_eV": -0.04, "rev-vdW-DF2_prefactor_over_the_top_at_300_°C_per_s": "9.4e+12", "log10_rate_constant_per_s": {"rev-vdW-DF2": [12.8, 12.9, 12.9], "r²SCAN+rVV10": [12.9, 13.0, 13.0], "optB88-vdW": [12.8, 12.9, 13.0], "RPBE": [13.0, 13.1, 13.1], "range": [0.2, 0.2, 0.2], "range_without_RPBE": [0.1, 0.1, 0.1]}}, "backward": {"rev-vdW-DF2_zero_point_change_to_the_top_eV": -0.06, "rev-vdW-DF2_prefactor_over_the_top_at_300_°C_per_s": "1.6e+12", "log10_rate_constant_per_s": {"rev-vdW-DF2": [4.7, 6.1, 7.0], "r²SCAN+rVV10": [4.1, 5.5, 6.5], "optB88-vdW": [4.8, 6.1, 7.0], "RPBE": [0.5, 2.6, 4.1], "range": [4.3, 3.5, 2.9], "range_without_RPBE": [0.7, 0.6, 0.5]}}}, "in_rev-vdW-DF2": {"apart": {"Rh(cyclo[C(CHCH3)CHCHCHCH])(cod)*": "Rh to 3 Rh; C to 1 Rh (×5)", "Rh(cod)*": "Rh to 3 Rh", "cyclo[C(CHCH3)CHCHCHCH]*": "C to 1 Rh (×5)"}, "along_the_path": {"before": {"eV_against_the_top_on_the_structures_mesh": -0.05, "parting_Rh1–C11_Å": 2.17, "bonded": "Rh to 3 Rh; C to 1 Rh (×5)"}, "top": {"eV_against_the_top_on_the_structures_mesh": 0.0, "parting_Rh1–C11_Å": 2.34, "bonded": "Rh to 4 Rh; C to 1 Rh (×5)"}, "after": {"eV_against_the_top_on_the_structures_mesh": -0.69, "parting_Rh1–C11_Å": 3.17, "bonded": "Rh to 3 Rh; C to 1 Rh (×5)"}}, "at_the_top": {"bonds_to_the_slab_Å": {"Rh1–Rh(s)": [2.54, 2.57, 2.92, 3.11], "C6–Rh(s)": [2.13], "C8–Rh(s)": [2.47], "C9–Rh(s)": [2.15], "C13–Rh(s)": [2.19], "C15–Rh(s)": [2.08]}, "own_bonds_Å": {"C2–C6": 1.51, "C6–C8": 1.45, "C8–C9": 1.46, "Rh1–C11": 2.34, "C9–C11": 1.48, "C11–C13": 1.46, "C8–C15": 1.48, "C13–C15": 1.48, "Rh1–C17": 2.2, "Rh1–C19": 2.18, "C17–C19": 1.41, "C19–C21": 1.51, "C21–C24": 1.55, "Rh1–C27": 2.23, "C24–C27": 1.52, "Rh1–C29": 2.21, "C27–C29": 1.4, "C29–C31": 1.51, "C17–C34": 1.52, "C31–C34": 1.54}, "bader_charge_e": -0.03, "bader_charges_e": {"Rh1": 0.28, "C2": 0.02, "C6": -0.06, "C8": -0.07, "C9": -0.09, "C11": -0.11, "C13": -0.08, "C15": -0.09, "C17": -0.11, "C19": -0.08, "C21": 0.05, "C24": 0.05, "C27": -0.09, "C29": -0.08, "C31": 0.04, "C34": 0.05}, "work_function_eV": {"clean": 5.42, "with_it": 4.1}, "d_band_centre_of_the_bonded_atoms_when_clean_eV": -1.77, "largest_move_of_a_slab_atom_Å": 0.33, "wavenumbers_cm-1": "152i 43 55 61 83 86 101 124 130 184 193 194 222 239 250 254 282 291 306 329 337 356 396 410 445 454 474 483 527 595 629 658 667 670 756 764 765 784 798 812 830 832 841 845 864 867 886 932 940 951 959 960 964 973 994 1010 1017 1043 1048 1070 1136 1142 1153 1159 1186 1189 1210 1219 1225 1249 1271 1279 1296 1302 1310 1322 1331 1347 1350 1384 1388 1408 1421 1424 1428 1445 1456 1470 2759 2800 2875 2896 2897 2921 2924 2946 2953 2957 2960 2976 2980 2987 3008 3013 3022 3036 3054 3065", "structure_Å": "Rh1 0.00 0.00 2.12; C2 -0.86 -6.36 2.94; H3 -0.85 -6.13 4.02; H4 0.14 -6.11 2.54; H5 -0.99 -7.45 2.83; C6 -1.96 -5.62 2.23; H7 -2.97 -5.95 2.52; C8 -1.88 -4.17 2.12; C9 -0.69 -3.34 2.25; H10 0.24 -3.73 2.66; C11 -1.14 -1.98 2.62; H12 -0.83 -1.62 3.60; C13 -2.56 -1.91 2.29; H14 -3.22 -1.17 2.77; C15 -3.05 -3.29 2.07; H16 -3.99 -3.61 2.54; C17 1.93 0.70 2.90; H18 2.73 0.60 2.14; C19 1.57 -0.51 3.53; H20 2.06 -1.42 3.16; C21 1.02 -0.59 4.94; H22 1.85 -0.46 5.67; H23 0.65 -1.62 5.11; C24 -0.11 0.42 5.22; H25 -0.77 0.02 6.00; H26 0.31 1.35 5.64; C27 -0.94 0.76 3.99; H28 -1.97 0.38 3.99; C29 -0.67 1.84 3.14; H30 -1.51 2.24 2.56; C31 0.50 2.78 3.30; H32 0.29 3.53 4.09; H33 0.58 3.37 2.35; C34 1.85 2.08 3.54; H35 2.65 2.70 3.12; H36 2.06 1.99 4.62; Rh(s) 2.01 1.16 0.05; Rh(s) -2.01 -1.13 0.32; Rh(s) 0.74 -1.18 0.00; Rh(s) -0.69 1.23 -0.03; Rh(s) -2.00 -5.86 0.12; Rh(s) -0.62 -3.49 0.10; Rh(s) -3.38 -3.47 0.02"}}, "notes": ["Whatever has over nine atoms other than H is in a wider cell than the rest. Each energy is taken against its own cell's clean slab."], "doubts": ["Some of these results are doubtful; see the notes after them."], "notes_on_the_results": {"doubts": ["Rh(cyclo[C(CHCH3)CHCHCHCH])(cod)* has a ring that lies on the slab, and holds its Rh by only one carbon, so it's well on the way to splitting."]}, "run_times": ["a search for a fragment's poses with the learned potential PET-MAD (136 atoms): 1,313 s on 16 vCPUs (Intel Xeon).", "a search for a step's saddles with the learned potential PET-MAD (136 atoms): 1,778 s on 16 vCPUs (AMD EPYC).", "rev-vdW-DF2 search for a saddle and its ends in our DFT code, with the learned potential PET-MAD choosing the steps, 3 runs (136 atoms): 658 to 3,288 s each on 16 vCPUs (AMD EPYC, Intel Xeon).", "rev-vdW-DF2 relaxation of a slab in our DFT code (100 atoms): 59 s on 16 vCPUs (AMD EPYC).", "rev-vdW-DF2 single point on a slab in our DFT code, with a search for lower electronic states, 3 runs (100 to 136 atoms): 37 to 2,347 s each on 16 vCPUs (AMD EPYC, Intel Xeon).", "r²SCAN+rVV10 single point on a slab in our DFT code, with a search for lower electronic states, 2 runs (100 to 136 atoms): 352 to 813 s each on 16 vCPUs (AMD EPYC, Intel Xeon).", "optB88-vdW single point on a slab in our DFT code, with a search for lower electronic states, 2 runs (100 to 136 atoms): 75 to 133 s each on 16 vCPUs (AMD EPYC).", "RPBE single point on a slab in our DFT code, with a search for lower electronic states, 2 runs (100 to 136 atoms): 57 to 111 s each on 16 vCPUs (AMD EPYC).", "searches for saddles and their ends with a learned potential, and not DFT (136 atoms): 10 s on one shared H100.", "rev-vdW-DF2 force constants of an adsorbate by finite differences in our DFT code, 6 runs (136 atoms): 1,250 to 2,138 s each on 16 vCPUs (AMD EPYC, Intel Xeon)."]}